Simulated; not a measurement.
{"formula": "KBa2P5O15", "space_group": "Pc", "property": "Pockels effect", "method": {"name": "r²SCAN perturbation theory for χ⁽²⁾, the Raman tensors, the Born charges and the vibrations at Γ, in a clamped cell at 0 K and at low optical frequency", "program": "The DFT code, with our own scripts for combining those by Veithen, Gonze and Ghosez's formula", "known_error": "In our tests on ten bulk crystals with gaps over 1.5 eV in r²SCAN, a main entry was typically 16% from the measured one and 0.6 to 1.3 times it, but three or four times off against films of AlN and GaN, and other entries were rougher."}, "notes": ["r is in Voigt's notation, with x along a, y along b and z normal to both. Symmetry gives the entries that aren't listed, and all change sign in the inverted crystal.", "Each largest value is over all polarisations of the light and directions of the field. The field's sense, which isn't given, is the one that makes r positive, and its parts' signs follow that.", "A field E changes the refractive index n by −n³rE/2.", "The electrons' and the ions' parts are given for the six largest entries only.", "The remaining notes are on the crystal's structure and ground state.", "The gap in r²SCAN is typically 20 to 30% too narrow, by our tests."], "values": {"largest_r_pm_per_V": 1.08, "largest_n3r_pm_per_V": 4.22, "largest_n3r_over_the_permittivity_along_the_field_pm_per_V": 0.57, "of_the_largest_r": {"light_polarised": "at θ = 85° from z and φ = 180° from x", "field": "at θ = 50° from z and φ = 0° from x", "electrons_part_pm_per_V": 0.29, "ions_part_pm_per_V": 0.78, "clamped_permittivity_along_the_field": 7.48, "vibrations_that_give_most": [{"frequency_cm-1": 103, "part_pm_per_V": 0.3, "kinetic_energy": "47% on O, 34% on Ba and 17% on P"}]}, "r_pm_per_V": {"r11": -0.87, "r13": -0.62, "r23": -0.49, "r53": 0.47, "r33": 0.47, "r42": -0.38, "r21": 0.38, "r62": 0.35, "r31": 0.25, "r51": -0.21}, "electrons_parts_pm_per_V": {"r11": -0.26, "r13": -0.19, "r23": -0.14, "r53": 0.06, "r33": 0.45, "r42": -0.14}, "ions_parts_pm_per_V": {"r11": -0.61, "r13": -0.43, "r23": -0.36, "r53": 0.41, "r33": 0.02, "r42": -0.25}, "refractive_indices_for_light_polarised": {"at θ = 55° from z and φ = 180° from x": 1.573, "at θ = 35° from z and φ = 0° from x": 1.586, "along b": 1.588}}, "structure": {"cell": {"a": 8.651, "b": 7.33, "c": 13.798, "beta": 128.36}, "sites": [["K", "2a", 0, 0.1435, 0.0025], ["Ba", "2a", 0.1784, 0.336, 0.3782], ["Ba", "2a", 0.5906, 0.3711, 0.2899], ["P", "2a", 0.091, 0.3999, 0.6072], ["P", "2a", 0.3821, 0.1611, 0.9825], ["P", "2a", 0.4149, 0.8465, 0.2823], ["P", "2a", 0.7582, 0.3464, 0.6189], ["P", "2a", 0.8024, 0.0477, 0.1854], ["O", "2a", 0.1966, 0.4483, 0.1984], ["O", "2a", 0.2381, 0.2337, 0.6443], ["O", "2a", 0.2753, 0.0048, 0.4737], ["O", "2a", 0.3237, 0.2132, 0.8508], ["O", "2a", 0.3558, 0.3296, 0.0324], ["O", "2a", 0.4159, 0.0475, 0.2714], ["O", "2a", 0.5743, 0.3544, 0.4882], ["O", "2a", 0.5945, 0.2641, 0.8328], ["O", "2a", 0.6101, 0.1166, 0.0546], ["O", "2a", 0.7609, 0.166, 0.6845], ["O", "2a", 0.8145, 0.1231, 0.2905], ["O", "2a", 0.8112, 0.5, 0.7049], ["O", "2a", 0.9367, 0.3012, 0.6159], ["O", "2a", 0.9699, 0.0834, 0.1843], ["O", "2a", 0.9908, 0.4439, 0.4748]], "relaxed_in": "r²SCAN", "starting_structure": "a measured one from the Crystallography Open Database"}, "ground_state": {"method": "r²SCAN", "program": "dft", "energy_above_hull_meV_per_atom": 6, "magnetic_order": "none"}, "notes_on_the_results": {"notes": ["The electrons' response keeps r²SCAN's own gap, which is about 6.0 eV on its k-mesh, though a mesh can miss the band edges. The cell is clamped, as above its acoustic resonances, so the part that a piezoelectric strain adds is left out.", "The product n³r is largest for about the same light and field as r.", "The ratio of n³r to the clamped permittivity along the field is largest for about the same light and field as r."]}, "run_times": {"this_property": ["r²SCAN DFPT Raman tensors and χ⁽²⁾ with their ground state (46 atoms, 12 k-points, 18-point k-mesh for the density and further k-points of its own for the field's response): 3.4 min on 16 vCPUs (Intel Xeon).", "r²SCAN DFPT Γ-point phonons, permittivity and Born charges with their ground state (46 atoms, 18 k-points, further k-points of its own for the field's response): 4.6 min on 16 vCPUs (AMD EPYC).", "Together these used 2.1 vCPU-hours."]}}